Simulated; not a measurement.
{"formula": "BaTeS2", "space_group": "Imm2", "property": "dielectric response", "method": {"name": "r²SCAN perturbation theory for the field, and r²SCAN+rVV10 finite displacements for the vibrations, at 0 K", "program": "dft", "known_error": "In our tests against measurements, in r²SCAN, electronic permittivities of main-group and closed-shell compounds were typically 4% too high (65 crystals), and static ones under 20 were 4% off (85, mostly measured at room temperature)."}, "notes": ["In our tests on crystals that have gaps under 1.5 eV and no Pb or Bi, the electronic permittivity was up to 40% off.", "The indices and the reflectance, at normal incidence, hold well below the gap and above the vibrations, and the polarisability is by Clausius and Mossotti's relation. A single permittivity is a mean over directions, and the single index and the reflectance follow from the mean electronic permittivity. The principal indices are listed lowest first, and the birefringence is their spread.", "Tensors have x along a and y in the plane of a and b, and a Born tensor is that of the atom at its site's listed position, with a row for each direction of the field.", "The listed frequencies are harmonic, at Γ and transverse, with each degenerate set given once. Stability away from Γ wasn't calculated.", "The static permittivity is for a cell that keeps its shape, so it leaves out any part from a piezoelectric strain.", "The values leave out spin–orbit coupling.", "The remaining notes are on the crystal's structure and ground state.", "Without spin–orbit coupling, a narrow gap in r²SCAN+rVV10 of a compound of Sb, Te, Hg or Tl can be too wide as well as too narrow."], "caution": "Some of these results are doubtful; see the notes after them.", "values": {"static_permittivity": 9.01, "electronic_permittivity": 5.73, "ionic_permittivity": 3.28, "refractive_index": 2.39, "principal_refractive_indices": [2.273, 2.324, 2.573], "birefringence": 0.3, "reflectance_below_the_gap": 0.169, "electronic_polarisability_Å3_per_formula_unit": 17.8, "static_permittivity_tensor": [[8.17, 0, 0], [0, 9.86, 0], [0, 0, 9.0]], "electronic_permittivity_tensor": [[5.17, 0, 0], [0, 6.62, 0], [0, 0, 5.4]], "born_charges_e": [{"site": "Ba", "mean": 2.66, "tensor": [[2.92, 0, 0], [0, 2.59, 0], [0, 0, 2.47]]}, {"site": "Te", "mean": 0.56, "tensor": [[-0.46, 0, 0], [0, 1.81, 0], [0, 0, 0.33]]}, {"site": "S", "mean": -1.61, "tensor": [[-1.23, 0, 0], [0, -2.2, 0.25], [0, -0.1, -1.4]]}], "infrared_active_frequencies_cm-1": [52, 77, 85, 146, 172, 221, 330, 355], "permittivity_that_each_adds": [0.0, 0.12, 0.92, 1.0, 0.68, 0.25, 0.28, 0.03], "other_optical_frequencies_cm-1": [127], "highest_polar_longitudinal_frequency_cm-1": 358}, "structure": {"cell": {"a": 5.018, "b": 8.851, "c": 5.477}, "sites": [["Ba", "2a", 0, 0, 0], ["Te", "2b", 0, 0.5, 0.0164], ["S", "4d", 0, 0.3016, 0.3168]], "relaxed_in": "r²SCAN+rVV10", "starting_structure": "a calculated one from the Alexandria database"}, "ground_state": {"method": "r²SCAN+rVV10", "program": "dft", "energy_above_hull_meV_per_atom": 62, "magnetic_order": "none"}, "notes_on_the_results": {"notes": ["The least direct gap is only 1.25 eV in r²SCAN+rVV10, whose gaps are usually too narrow, so the electronic permittivity and the figures that grow with it may be too large. In our tests r²SCAN's ε∞ was 7% above measurement in GaAs, but 29% in Cu₂O, whose band edge has d states.", "Of the 3.28 that the ions add to the mean permittivity, 1.00 comes from the vibration at 146 cm⁻¹ (kinetic energy 59% S and 40% Ba), 0.92 from that at 85 cm⁻¹ (55% Ba and 36% Te) and 0.68 from that at 172 cm⁻¹ (83% S and 17% Ba). The lowest vibration that adds 0.1 or more is at 77 cm⁻¹ (43% Te, 41% Ba and 16% S), and adds 0.12. The polar vibrations' mean frequency, weighted by what each adds and taken over inverse squares, is 121 cm⁻¹.", "The lowest optical vibration's kinetic energy is 60% Te, 21% S and 19% Ba, and the highest one's 84% S and 16% Te.", "The remaining notes are on the crystal's structure and ground state.", "The crystal's relaxation moved far from the starting structure.", "The crystal's relaxation began in space group Cm with 4 atoms in the primitive cell, and ended within 0.03 Å of the higher symmetry of space group Imm2."]}, "run_times": {"this_property": ["r²SCAN+rVV10 finite-difference Γ-point phonons with their ground state (4 atoms, 180 k-points): 3.2 min on 16 vCPUs (Intel Xeon).", "r²SCAN DFPT permittivity and Born charges with their ground state (4 atoms, 180 k-points, 720-point k-mesh for the field's response in a reduced basis, 1,920-point k-mesh for the sum of the electric susceptibility): 2.3 min on 16 vCPUs (Intel Xeon).", "Together these used 87 vCPU-minutes."]}}